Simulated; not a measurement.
{"formula": "Ca2SiO4", "space_group": "Pnma", "property": "point defect", "of": {"defect": "Li on Ca's site", "site": ["Ca", "4a", 0, 0, 0]}, "method": {"name": "r²SCAN supercell at one k-point, searched from several starting structures in PBEsol, corrected for its size, and set against HSE06's band edges, with the energies of the states that are stable or nearly so from a larger supercell of 280 atoms", "program": "VASP 6.6.1, with our DFT code for the band edges and the permittivity, and pydefect 0.10.1 for the correction", "known_error": "Twenty-four acceptors' levels were 0.26 eV from measured ones on average, and mostly too deep, and localised holes were up to 0.8 eV too deep; formation energies were 0.5 eV off for Schottky and Frenkel pairs, nearly all in halides, and a like calculation of neutral oxygen vacancies was 0.8 eV off; those tests had no larger supercell, with which 21 acceptors' error fell from 0.22 to 0.16 eV."}, "notes": ["Only the nearest neighbours are listed, so longer bonds may be left out. An element's sites are numbered in the order in which the structure lists them. HSE06 often makes so wide a gap too narrow, by a few tenths of an eV or, in the widest, by over 2 eV, so levels may lie further from one edge or both than is given, and one just inside the true gap may be missed. The edges' error also passes into the formation energies of charged states, and of those with a shallow or localised carrier.", "The remaining notes are on the crystal's structure and ground state.", "The gap in r²SCAN is typically 20 to 30% too narrow, by our tests."], "caution": "Some of these results are doubtful; see the notes after them.", "structure": {"cell": {"a": 11.206, "b": 6.748, "c": 5.075}, "sites": [["Ca", "4a", 0, 0, 0], ["Ca", "4c", 0.2193, 0.25, 0.4903], ["Si", "4c", 0.4036, 0.25, 0.9272], ["O", "4c", 0.0391, 0.25, 0.7028], ["O", "4c", 0.4073, 0.25, 0.2475], ["O", "8d", 0.1623, 0.5555, 0.297]], "relaxed_in": "r²SCAN", "starting_structure": "a measured one from the Crystallography Open Database"}, "values": {"host_band_gap_eV": 5.93, "stable_charges": [0, -1], "further_charges_may_be_stable": true, "transition_levels": [{"charges": "0/-1", "above_valence_band_eV": 1.75, "below_conduction_band_eV": 4.18, "kind": "hole localised at the defect"}], "formation_energy_with_fermi_level_at_valence_band_top_eV": {"+1": 2.32, "0": 1.39, "-1": 3.14}, "formation_energy_with_fermi_level_in_mid_gap_eV": 0.18, "growth_for_these_energies": {"favours_the_defect": "most", "chemical_potentials_from_elements_at_0_K_eV": {"Li": -2.89, "Ca": -5.78}, "in_equilibrium_with": ["O₂ gas at 1000 K and 1 bar", "solid Li₂SiO₃ from the Materials Project"]}, "unpaired_electrons": {"0": 1, "-1": 0}, "capture_of_a_carrier": {"charge_before": 0, "captures": "electron", "zero_phonon_line_eV": 4.18, "relaxation_energy_eV": 1.23, "mean_phonon_energy_meV": 70, "huang_rhys_factor": 17.6, "classical_barrier_to_nonradiative_capture_eV": 1.75, "emission_peak_if_radiative_eV": 2.94, "emission_width_at_300_K_eV": 0.74}}, "ground_state": {"method": "r²SCAN", "program": "our DFT code", "energy_above_hull_meV_per_atom": 0, "magnetic_order": "none"}, "notes_on_the_results": {"notes": ["Charges from +3 to −1 were calculated, in a supercell of 112 atoms whose images lie 12.2 Å apart. There, at one mean-value k-point, away from Γ, VASP relaxed 72 defect structures with PBEsol, and then, with r²SCAN, the best at each charge that the defect held. A relaxation stops, often at its first step in the second functional, once it is predicted to gain under 4 meV more in the first or 8 meV in the second, and that gain is counted. One that runs out of steps may have up to 50 meV left. The size correction (after Kumagai and Oba) uses a static permittivity of 7.2 to 8.1 by axis. Each of two sites of Ca had its own search through the charges. The numbers here are for the site Ca1, on which the defect costs least in r²SCAN, to within 0.05 eV, at a charge of 0.", "Aligned by the mean electrostatic potential, HSE06's valence-band top lies 0.79 eV below r²SCAN's, and its conduction-band bottom 0.34 eV above r²SCAN's, whose gap is 4.80 eV with the supercell's settings. Unless it is said below, a deep level stays put while those edges move, so its depth changes by that edge's shift.", "With r²SCAN, VASP also relaxed the states that are stable or nearly so in a larger supercell, of 280 atoms whose images lie 16.6 Å apart, and corrected them likewise. That changed their energies by 0.00 eV at 0 with the hole trapped, −0.02 eV at 0 with the hole trapped in another way and −0.03 eV at −1. The results include those changes, while the structures, the relaxation that follows a capture and any other state's energy are the first cell's. Counting from the valence-band top, the first cell alone gave (0/−1) at 1.78 eV.", "At the level (0/−1) the hole is localised on a single O (one with 2 Ca and 1 Si neighbours). Its energy is taken from the orbital that it empties, in the distorted cell with that orbital filled, since r²SCAN would spread it out, and moves with the valence-band top from r²SCAN to HSE06. It isn't known whether the defect can turn positive, since no starting structure put a second hole into the first one's distortion.", "At a charge of −1, it has 6 O at 2.17 to 2.47 Å, where Ca had 6 O at 2.30 to 2.39 Å. At a charge of 0 the defect has the localised hole. 71% of its orbital is on one O, with 20% on another O nearby. The first O's bond to Si, of 1.63 Å, lengthens by 0.04 Å, and its 2 bonds to Ca, of 2.30 to 2.37 Å, lengthen by between 0.14 and 0.17 Å. Farther out, one Li at 2.47 Å moves most, by 0.32 Å outwards.", "At a charge of 0 the defect can capture an electron from the conduction-band bottom, which frees 4.18 eV. The atoms then move, by 2.0 amu^½ Å in mass-weighted distance, and give 1.23 eV to phonons, so the emission peaks at 2.94 eV. Of that relaxation, 0.35 eV is the correction for the cell's size, mostly for the ions' polarisation beyond it. The motion and its forces are only those within the cell. By the forces that set off that motion, the phonons' mean energy is 70 meV, and so the Huang–Rhys factor is 18. That makes the band 0.69 eV wide at half its height in the cold, and 0.74 eV at 300 K. The two states' parabolas cross 1.8 eV up, which is the classical barrier to capture without light. Any error in HSE06's gap passes into these energies. Stiff modes rule the phonons' mean energy, so the Huang–Rhys factor is a lower bound. In our tests in GaN, this method's emission peaks were 0.15 to 0.9 eV too low.", "The levels on the other site are only for information, and are from r²SCAN's energies in the first supercell, counted from HSE06's valence-band top. On Ca2 it costs 0.70 eV more in mid-gap, and has (+2/0) unsettled at 0.16 eV; (0/−1) at 1.77 eV.", "By this method a hole also traps itself in the perfect crystal, by 0.75 eV, so no more than the rest of its depth binds it to the defect.", "O₂ is taken as no richer than at 1000 K and 1 bar, and all else is at 0 K. With the Fermi level less than 2.79 eV below the conduction-band bottom its energy is below zero, so it would form until it had pushed the Fermi level back."]}, "run_times": {"this_property": ["Our DFT code, r²SCAN single point (28 atoms, 24 k-points): 14 s on 4 vCPUs (AMD EPYC).", "Our DFT code, HSE06 single point with band energies (28 atoms, 18 k-points, bands at 8 k-points): 2.5 min on 16 vCPUs (AMD EPYC).", "Our DFT code, r²SCAN single point with band energies (28 atoms, 64 k-points, bands at 4 k-points): 24 s on 4 vCPUs (AMD EPYC).", "Our DFT code, r²SCAN DFPT Γ-point phonons, permittivity and Born charges with their ground state (28 atoms, 24 k-points, further k-points of its own for the field's response): 63 s on 16 vCPUs (AMD EPYC).", "pydefect, finite-size charge corrections, 97 runs: 2 to 4 s each on 4 vCPUs, summing to 4.1 min.", "Its runs, timed or not, include those on the perfect crystal, and any on an element, but not those behind its hull of competing phases."]}}